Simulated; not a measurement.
{"formula": "KAg3S2", "space_group": "Fd-3m", "property": "refractive index and optical absorption", "method": {"name": "r²SCAN by independent particles, moved to HSE06's gap, without excitons, local fields, phonons or spin–orbit coupling", "program": "dft", "known_error": "In our tests on 54 crystals with direct gaps over 1.2 eV, it missed the refractive index measured below the gap by 3% on average, while Abbe numbers were about a quarter too high, and absorption near the edge was often only half the measured."}, "notes": ["The onsets share the error of HSE06's gap. In our tests on 80 compounds of Cu or Ag, HSE06 missed the measured gap by 0.35 eV on average, and was usually too narrow.", "The remaining notes are on the crystal's structure and ground state.", "r²SCAN puts Cu's and Ag's filled d levels too high, so such a compound's gap is typically 0.6 to 1.1 eV too narrow, and can close."], "caution": "Some of these results are doubtful; see the notes after them.", "values": {"refractive_index_at_long_wavelengths": 2.38, "electronic_permittivity": 5.66, "refractive_index_at_589_nm": 2.56, "abbe_number": null, "onset_of_direct_absorption_at_1_per_μm_eV": 2.77, "onset_above_band_gap_eV": 0.44, "onset_of_direct_absorption_at_10_per_μm_eV": 3.29, "direct_absorption_at_589_nm_per_μm": 0, "efficiency_of_an_ideal_solar_cell_0.5_μm_thick_by_direct_absorption_percent": 7.3}, "structure": {"origin_choice": 2, "cell": {"a": 13.109}, "sites": [["K", "16c", 0, 0, 0], ["Ag", "48f", 0.4634, 0.125, 0.125], ["S", "32e", 0.2448, 0.2448, 0.2448]], "relaxed_in": "r²SCAN", "starting_structure": "a calculated one from the Materials Project"}, "ground_state": {"method": "r²SCAN", "program": "dft", "energy_above_hull_meV_per_atom": 17, "magnetic_order": "none"}, "notes_on_the_results": {"notes": ["Every transition is moved up by 0.56 eV, which makes the least direct gap 2.33 eV, as in HSE06. That is also its band gap.", "The transition across r²SCAN's least direct gap, at Γ, is forbidden or nearly so: its Kane energy 2|p|²/m is under 0.01 eV. The first transition at that point whose mean Kane energy is 1 eV or more lies 0.43 eV higher.", "Direct absorption that is under 1 per μm, but can still matter in a thick piece, begins at the least direct gap of 2.33 eV.", "Up to 9 eV, the mean ε₂, smoothed by 0.1 eV, has peaks of 7.3 at 4.1 eV, 14 at 5.0 eV and 5.5 at 6.6 eV.", "The index rises by 0.1826 from 656 to 486 nm, for an Abbe number of 8.6, which doesn't count, since the crystal absorbs at or near those wavelengths.", "Sunlight (AM1.5G) offers 8.5 mA/cm² above the band gap of 2.33 eV, of which a film 500 nm thick on a mirror, with no reflection at its front, absorbs 4.0. With only the radiative loss of a perfect absorber with that gap, a film's efficiency would be 7.3%."]}, "run_times": {"this_property": ["HSE06 single point with band energies (24 atoms, 16 k-points, bands at 2 k-points): 51 s on 16 vCPUs (AMD EPYC).", "r²SCAN single point with independent-particle optics, 2 runs (24 atoms, 3×3×3 k-mesh): 16 s (1 k-point for the optics, 41 empty bands) and 3.4 min (104 empty bands, k·p interpolation between the k-points) on 4 vCPUs (AMD EPYC).", "Together these used 28 vCPU-minutes."]}}